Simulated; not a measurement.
{"subject": "A step of wet etching: the Al–O bond of Al(OH)F(H₂O)–OAl(OH)₂(H₂O), attacked in water by water, with 3 further water molecules", "context": "The cluster is a free molecule that stands for one site of Al₂O₃, with no lattice to hold it. A metal starts with at most four neighbours here, fewer than it has in many solids, and so may react far more easily than its film. Its levels include its uptake of water, which is taken to be fast, so they aren't like for like with a nonmetal's. It can take up only the case's own few waters, which it shares with any second metal, so it may still have too few. The etchant is met in rinses and every aqueous bath. Clusters and etchants are crossed systematically, so this needn't be a workable etch, and one step's rate isn't a film's etch rate.", "cluster_smiles": "[OH][Al]([OH])(<-[OH2])[O:2][Al:1]([OH])(<-[OH2])[F]", "etchant_smiles": "[OH2:3]", "numbered_atoms": "1 is the centre, 2 leaves it, and 3 or an atom like it attacks. Protons on N, O, S and halogens are free to move, so the names are of the starting forms.", "total_charge": 0, "method": {"search": "A learned potential (OrbMol-v2), with a correction for the solvent that we fitted to DFT, searched at random for the complexes, intermediates and saddles, with protons passing directly or by way of the other molecules. It kept only paths on which the named etchant breaks the named bond, though a water may bind the centre too, and which leave the cluster's other bonds whole. So an attack by another of the molecules, on another bond or on a capping group may be faster. It also left out structures with a further bridge to a metal, which can be much lower. Most of that search ran on a quicker network that we taught to copy the potential, which then refined the lowest. A second search tried more of the waters on each metal, and other ways of sharing them and their protons, at the minima and saddles of the likelier paths, and a third did so again at those that then seemed to decide the barrier. DFT converged those that seemed clearly lower, and ωB97M-V chose among them. B3LYP-D4 binds each of a metal's ligands about 10 kJ/mol more weakly than ωB97M-V. That, and its liking for H₃O⁺, were then allowed for in choosing those forms, the paths and the side wells. All structures are closed shells, so no path by way of radicals, or of the solid's own electrons and holes, was searched.", "structures_and_vibrations": "B3LYP-D4 in PySCF, in a C-PCM continuum of water with SMD's radii (but at least 2 Å for metals), then converged the lowest candidates, followed each saddle downhill to both its ends by relaxations in short steps, and gave the vibrations, by differences of its forces. Its basis is def2-SVP on H to F, and def2-TZVP on heavier atoms without the main groups' f functions, with diffuse functions on N, chalcogens and halogens. Every structure, vibration and energy here is from DFT or beyond. ", "energies": "Final energies are single points by PySCF, in the def2-TZVPD basis with density fitting, in SMD's continuum of water at 25 °C, with SMD18's radii for Br and I and at least 2 Å for each metal. Elements past Kr have def2's scalar-relativistic core potentials, and there is no other relativity, no spin–orbit coupling and no counterpoise correction. The second continuum is C-PCM, with 1.2 times the van der Waals radii (1.32 Å for H, and at least 2.4 Å for metals) and no surface tensions. The values in a vacuum are on the same structures. There most ions with two or more negative charges don't bind their last electrons, which only the basis holds in. CCSD(T) is a composite estimate of its basis limit in a vacuum, with ωB97M-V's solvation energy added: Hartree–Fock in quadruple zeta, MP2's correlation extrapolated from triple and quadruple zeta (both by PySCF), and Psi4's DLPNO-CCSD(T) less its local MP2 in triple zeta, with its normal cut-offs, but for a tight one on pairs and looser ones on triples. The bases are jun-cc-pV(n+d)Z for H, B to F and Al to Cl, cc-pwCVnZ for the d block, and aug-cc-pwCVnZ less its highest diffuse shell for the heavier p block, with core potentials from Cu on. The d block's outer cores and the heavier p block's d shells are correlated, and other cores are frozen. On 14 small reactions of ours, the local approximation was 0.014 eV (0.6% of their mean size) from canonical CCSD(T) on average, and at most 0.04 eV (3%), and bound every complex a little too weakly.", "charges_and_bond_orders": "Charges, Wiberg's bond orders (both in intrinsic atomic orbitals) and frontier levels are ωB97M-V's in SMD. Atoms are numbered by their lines in that point's own structure, and angles are in degrees.", "free_energies": "A free energy adds to each method's energy the zero-point and thermal terms of a rigid rotor and harmonic oscillator, with Grimme's free-rotor entropy for soft modes, at 1 mol/L. Each state is the lowest arrangement that was found for it, with no symmetry number or entropy of conformers, so values are for one bond. Changes of conformer and of hydrogen bonds, the moves of protons away from an intermediate's centre or within the reactants' and products' complexes, and a metal's uptake of water are all taken to be fast.", "barriers_and_rates": "The barrier is the largest rise in free energy along the path, from the separate reactants, their complex, or any intermediate that is reached before that rise's top. B3LYP-D4, with estimated thermal terms, judges which minima off the path are so reached. But where such a minimum seemed deep enough to raise the barrier, and its way in lay within about 30 kJ/mol of that top, ωB97M-V at 25 °C settles it for all methods. Every method's barrier is along the path that is lowest by ωB97M-V, which needn't be its own lowest. Rates are Eyring's, with no tunnelling or recrossing. The continuum is that of pure water at 25 °C at every temperature, which is a rough stand-in for a hot or concentrated bath, and its own entropy is counted in the energy. Bringing molecules together costs a gas's entropy here, so a barrier from the separate reactants probably grows too fast with temperature, by roughly 15 kJ/mol in 100 K, and these rates give no reliable activation energy."}, "known_errors": "These calculations missed their check against measurements, in every method. On 31 measured rates of molecules in water, ωB97M-V's barriers are 13 kJ/mol (17%) off on average, which is over a hundredfold in rate. It orders 49 of 53 clearly different pairs of molecules' rates rightly, but its differences are about as far off as the measured ones are large. Against 19 etch rates of Si, Ge and their compounds, each taken as one site's barrier, it's 27 kJ/mol (30%) off, and orders only 16 of 21 clear pairs rightly, so it doesn't predict selectivities. Its 22 activation energies are 30 kJ/mol (51%) too low on average. No molecule tested an oxidation, fluoride's attack on Si, or any bond of Si or Ge but Si–O, and nothing tested HfO₂, ZrO₂, a low-k film or any III–V compound but AlN. For metals, ωB97M-V's barriers are 15 kJ/mol (29%) too low on average for eight exchanges on dissolved Al and Ga. Against nine etch rates of metals' oxides they are 44 (54%) too low, and order only 8 of 14 clear pairs rightly. In our own tests, three new searches in place of the one, with an earlier and less thorough way of following them up, moved 102 barriers by 4 kJ/mol (6%) on average, 13 of them by over 10, and by at most 26. Converging and vibrating the structures again in a triple-zeta basis on every atom moved 21 smaller cases' barriers by 1.2 kJ/mol (1.4%) on average, and by at most 4. The forces leave out the grid's response. Adding it, on a finer grid, moved 34 structures' free energies by 0.3 kJ/mol on average (0.4% of a typical barrier), and by at most 3.", "separate_reactants": {"about": "The zero of every level is the cluster alone at 1 mol/L, and the etchant together with its waters at 13.8 mol/L, which is pure water's 55.3 shared among such clusters, each in the continuum. The cluster's form has OH(Al) and OH(Al)(Al) in place of the named form's O(Al)(Al) and OH₂(Al), since none was found that is clearly lower by ωB97M-V. Its metal has taken up no more water there, so the other levels include any that it then binds.", "cluster": {"centre": "Al6", "centre's_charge": 1.63, "centre's_neighbours": [{"atoms": "Al6–O5", "group": "OH(Al), which leaves", "length_ang": 1.831, "bond_order": 0.42, "charge": -0.9, "hydrogen_bonds_accepted": 0}, {"atoms": "Al6–O7", "group": "OH", "length_ang": 1.731, "bond_order": 0.67, "charge": -0.99, "hydrogen_bonds_accepted": 0, "angle_from_the_leaving_atom": 112}, {"atoms": "Al6–O8", "group": "OH", "length_ang": 1.767, "bond_order": 0.54, "charge": -0.9, "hydrogen_bonds_accepted": 1, "angle_from_the_leaving_atom": 100}, {"atoms": "Al6–F9", "group": "F", "length_ang": 1.7, "bond_order": 0.56, "charge": -0.66, "hydrogen_bonds_accepted": 0, "angle_from_the_leaving_atom": 107}], "highest_filled_eV": -11.064, "lowest_empty_eV": 0.418}, "etchant_with_its_waters": {"molecules": "4 H₂O", "highest_filled_eV": -11.552}}, "mechanism": "hydrolysis, in which the metal's uptake of water isn't counted as a step of its own", "lowest_path_found": [{"point": "the reactants' complex", "molecules": "Al₂H₁₁O₈F + 2 H₂O", "free_energy_at_25_C_kJ_per_mol": {"ωB97M-V": -25.2, "PBE0-D3(BJ)": -17.9, "r²SCAN-D4": -30.4, "LC-ωPBE-D3(BJ)": -21.9, "ωB97M-V in C-PCM": -37.4}, "energy_without_thermal_terms_by_ωB97M-V_kJ_per_mol": -89.5, "centre": "Al6", "centre's_charge": 1.49, "centre's_neighbours": [{"atoms": "Al6–O5", "group": "OH(Al), which leaves", "length_ang": 1.923, "bond_order": 0.35, "charge": -0.89, "hydrogen_bonds_accepted": 0}, {"atoms": "Al6–O8", "group": "OH", "length_ang": 1.814, "bond_order": 0.55, "charge": -1.02, "hydrogen_bonds_accepted": 0, "angle_from_the_leaving_atom": 87}, {"atoms": "Al6–F9", "group": "F", "length_ang": 1.768, "bond_order": 0.48, "charge": -0.7, "hydrogen_bonds_accepted": 0, "angle_from_the_leaving_atom": 175}, {"atoms": "Al6–O10", "group": "OH₂", "length_ang": 1.982, "bond_order": 0.33, "charge": -0.72, "hydrogen_bonds_accepted": 0, "angle_from_the_leaving_atom": 89}, {"atoms": "Al6–O11", "group": "OH₂", "length_ang": 1.978, "bond_order": 0.33, "charge": -0.72, "hydrogen_bonds_accepted": 0, "angle_from_the_leaving_atom": 88}, {"atoms": "Al6–O13", "group": "OH₂", "length_ang": 1.999, "bond_order": 0.32, "charge": -0.72, "hydrogen_bonds_accepted": 0, "angle_from_the_leaving_atom": 90}], "imaginary_modes_counted_as_real_per_cm": ["12i"]}, {"point": "saddle 1", "what": "Between the two ends of its descents, Al6–O5 breaks and H16 moves from O7 to O4.", "unstable_mode_per_cm": "89i", "that_mode_mostly_changes": ["O5–Al6"], "free_energy_at_25_C_kJ_per_mol": {"ωB97M-V": 21.1, "PBE0-D3(BJ)": 17.0, "r²SCAN-D4": 10.4, "LC-ωPBE-D3(BJ)": 21.5, "ωB97M-V in C-PCM": 11.9}, "energy_without_thermal_terms_by_ωB97M-V_kJ_per_mol": -37.8, "centre": "Al6", "centre's_charge": 1.57, "centre's_neighbours": [{"atoms": "Al6–O5", "group": "OH(Al), which leaves", "length_ang": 2.666, "bond_order": 0.12, "charge": -0.93, "hydrogen_bonds_accepted": 0}, {"atoms": "Al6–O7", "group": "OH", "length_ang": 1.775, "bond_order": 0.54, "charge": -0.88, "hydrogen_bonds_accepted": 1, "angle_from_the_leaving_atom": 79}, {"atoms": "Al6–O8", "group": "OH", "length_ang": 1.741, "bond_order": 0.65, "charge": -0.99, "hydrogen_bonds_accepted": 0, "angle_from_the_leaving_atom": 78}, {"atoms": "Al6–F9", "group": "F", "length_ang": 1.726, "bond_order": 0.53, "charge": -0.68, "hydrogen_bonds_accepted": 0, "angle_from_the_leaving_atom": 178}, {"atoms": "Al6–O10", "group": "OH₂", "length_ang": 1.831, "bond_order": 0.42, "charge": -0.77, "hydrogen_bonds_accepted": 0, "angle_from_the_leaving_atom": 78}], "other_changing_bonds": [{"atoms": "O4–H16", "length_ang": 1.076, "bond_order": 0.56}, {"atoms": "O7–H16", "length_ang": 1.384, "bond_order": 0.26}]}, {"point": "the products' complex", "molecules": "AlH₉O₅F⁺ + AlH₄O₄⁻ + H₂O", "free_energy_at_25_C_kJ_per_mol": {"ωB97M-V": -12.0, "PBE0-D3(BJ)": -5.4, "r²SCAN-D4": -20.4, "LC-ωPBE-D3(BJ)": -9.0, "ωB97M-V in C-PCM": -22.6}, "energy_without_thermal_terms_by_ωB97M-V_kJ_per_mol": -76.3, "centre": "Al6", "centre's_charge": 1.49, "centre's_neighbours": [{"atoms": "Al6–O5", "group": "OH(Al), which leaves", "length_ang": 3.982, "bond_order": 0, "charge": -0.93, "hydrogen_bonds_accepted": 1}, {"atoms": "Al6–O7", "group": "OH", "length_ang": 1.819, "bond_order": 0.52, "charge": -0.95, "hydrogen_bonds_accepted": 1}, {"atoms": "Al6–O8", "group": "OH₂", "length_ang": 1.947, "bond_order": 0.36, "charge": -0.73, "hydrogen_bonds_accepted": 0}, {"atoms": "Al6–F9", "group": "F", "length_ang": 1.768, "bond_order": 0.48, "charge": -0.7, "hydrogen_bonds_accepted": 0}, {"atoms": "Al6–O11", "group": "OH₂", "length_ang": 1.934, "bond_order": 0.36, "charge": -0.73, "hydrogen_bonds_accepted": 0}, {"atoms": "Al6–O12", "group": "OH₂", "length_ang": 1.948, "bond_order": 0.35, "charge": -0.74, "hydrogen_bonds_accepted": 0}, {"atoms": "Al6–O13", "group": "OH₂", "length_ang": 2.036, "bond_order": 0.3, "charge": -0.69, "hydrogen_bonds_accepted": 0}]}], "barrier": {"at_25_C_kJ_per_mol": {"ωB97M-V": 46.3, "PBE0-D3(BJ)": 34.9, "r²SCAN-D4": 40.8, "LC-ωPBE-D3(BJ)": 43.4, "ωB97M-V in C-PCM": 49.3}, "range_over_the_methods_kJ_per_mol": 14.4, "that_range_as_percent_of_ωB97M-V's_barrier": 31, "by_ωB97M-V_it_runs": "from the reactants' complex to saddle 1", "its_parts_by_ωB97M-V_kJ_per_mol": {"energy_in_a_vacuum": 76.4, "the_continuum": -24.6, "zero_point_energy": -6.5, "thermal_enthalpy": -1.8, "minus_T_times_entropy": 2.7}, "the_same_rise_by_the_structures'_B3LYP-D4_kJ_per_mol": 35.9}, "rates": [{"celsius": 25, "barrier_by_ωB97M-V_kJ_per_mol": 46.3, "log10_of_the_rate_per_second_in_pure_water": {"ωB97M-V": 4.7, "PBE0-D3(BJ)": 6.7, "r²SCAN-D4": 5.6, "LC-ωPBE-D3(BJ)": 5.2, "ωB97M-V in C-PCM": 4.2}}, {"celsius": 80, "barrier_by_ωB97M-V_kJ_per_mol": 47.2, "log10_of_the_rate_per_second_in_pure_water": {"ωB97M-V": 5.9, "PBE0-D3(BJ)": 7.6, "r²SCAN-D4": 6.7, "LC-ωPBE-D3(BJ)": 6.3, "ωB97M-V in C-PCM": 5.4}}, {"celsius": 160, "barrier_by_ωB97M-V_kJ_per_mol": 49.0, "log10_of_the_rate_per_second_in_pure_water": {"ωB97M-V": 7.0, "PBE0-D3(BJ)": 7.8, "r²SCAN-D4": 7.7, "LC-ωPBE-D3(BJ)": 7.2, "ωB97M-V in C-PCM": 6.7}}], "net_reaction": {"about": "That bond's reaction with the neutral reagent, between separate molecules in the continuum with no explicit water, each at 1 mol/L but for water, which is pure. The form of [OH][Al]([OH])(<-[OH2])[O][Al]([OH])(<-[OH2])[F] that is used has OH(Al) and OH(Al)(Al) in place of the named form's O(Al)(Al) and OH₂(Al), since none was found that is clearly lower by ωB97M-V. Against eight measured equilibria, ωB97M-V's net reactions are 28 kJ/mol (109%) too favourable for the four in which HF replaces a borate's OH, and 6 (47%) off on average for the rest.", "smiles": "O + [OH][Al]([OH])(<-[OH2])[O][Al]([OH])(<-[OH2])[F] >> [OH][Al]([OH])(<-[OH2])[F] + [OH][Al]([OH])([OH])<-[OH2]", "free_energy_at_25_C_kJ_per_mol": {"ωB97M-V": 36.9, "PBE0-D3(BJ)": 44.3, "r²SCAN-D4": 43.5, "LC-ωPBE-D3(BJ)": 41.5, "CCSD(T)": 36.4, "ωB97M-V in C-PCM": 47.3}, "energy_without_thermal_terms_by_ωB97M-V_kJ_per_mol": 63.3}, "starts_in_the_search": 11924, "series": ["M(OH)F(H₂O)–OM(OH)₂(H₂O), in which what changes is the element M", "Al(OH)F(H₂O)–OAl(OH)₂(H₂O) with each etchant"], "structures_ang": {"the separate cluster": ["O 0.188 0.718 1.629", "Al 0.192 -1.062 1.179", "O -1.092 -1.933 1.940", "O 1.684 -1.847 1.555", "O -0.029 -0.816 -0.615", "Al -0.517 0.610 -1.654", "O 0.521 0.800 -3.027", "O -0.513 1.889 -0.435", "F -2.091 0.299 -2.218", "H -0.220 1.012 2.460", "H -2.003 -1.649 1.789", "H 2.509 -1.476 1.215", "H 0.140 -1.624 -1.130", "H 1.460 0.973 -2.879", "H -0.104 1.355 0.838", "H -0.126 2.751 -0.647"], "the reactants' complex": ["O -0.016 0.230 -2.301", "Al -1.039 0.970 -1.066", "O -2.725 0.482 -1.092", "O -0.718 2.699 -1.123", "O -0.403 0.291 0.472", "Al 0.949 -0.920 1.108", "O 1.811 2.818 -0.138", "O 0.266 -0.663 2.769", "F 2.220 -2.063 1.558", "O -0.250 -2.434 0.663", "O 1.592 -1.055 -0.758", "O -2.725 -2.053 -0.188", "O 2.234 0.604 1.251", "H 2.371 0.896 2.166", "H -3.289 0.728 -1.838", "H 2.410 2.886 -0.897", "H -1.285 3.285 -0.602", "H 0.894 2.841 -0.524", "H 0.642 -1.240 3.444", "H -0.864 0.606 1.265", "H 0.118 -3.113 0.077", "H -1.189 -2.259 0.344", "H 2.517 -0.804 -0.898", "H 1.038 -0.583 -1.465", "H -3.355 -2.126 0.545", "H -2.821 -1.122 -0.529", "H -0.438 -0.339 -2.959", "H 2.056 1.436 0.715"], "saddle 1": ["O -0.612 0.176 -2.104", "Al -0.470 1.543 -0.995", "O -1.474 2.850 -1.547", "O 1.293 2.070 -0.990", "O -0.592 0.980 0.656", "Al 1.420 -0.061 2.062", "O 2.299 1.063 1.007", "O 0.346 0.507 3.310", "F 2.693 -0.795 2.966", "O 0.801 -1.510 1.129", "O -1.759 -1.926 1.218", "O 1.277 -1.629 -1.418", "O -2.387 -1.744 -1.392", "H -0.666 0.361 -3.053", "H -1.512 3.663 -1.024", "H 1.811 1.680 -0.132", "H 1.522 3.004 -1.115", "H 3.265 1.057 1.060", "H -0.421 0.992 2.976", "H -1.304 0.362 0.868", "H 1.038 -1.565 0.140", "H -0.193 -1.709 1.192", "H -2.025 -2.787 1.575", "H -2.060 -1.917 0.268", "H 0.621 -0.966 -1.765", "H 2.148 -1.272 -1.648", "H -1.777 -1.017 -1.688", "H -3.281 -1.407 -1.554"], "the products' complex": ["O 1.042 1.483 2.206", "Al 2.202 0.207 1.771", "O 3.665 0.224 2.729", "O 2.384 0.374 0.016", "O 1.454 -1.399 1.885", "Al -1.567 -0.115 -0.369", "O -2.005 0.798 -1.880", "O -0.916 1.479 0.540", "F -3.148 -0.023 0.416", "O -0.330 0.036 -3.745", "O -0.989 -1.213 1.114", "O 0.197 -0.478 -1.112", "O -2.131 -1.865 -1.245", "H 0.774 1.571 3.132", "H 4.063 1.078 2.941", "H -2.111 -1.857 -2.216", "H 2.645 1.241 -0.326", "H -2.950 0.951 -2.008", "H -0.769 2.239 -0.043", "H -0.157 1.477 1.226", "H 0.118 0.797 -4.143", "H -1.070 0.420 -3.186", "H 1.511 -1.869 2.728", "H -1.542 -1.131 1.905", "H 1.044 -0.106 -0.699", "H 0.249 -0.344 -2.089", "H -0.017 -1.313 1.425", "H -1.644 -2.661 -0.974"]}, "run_times": ["search by a learned potential (OrbMol-v2) plus a model of solvation (28 atoms): 962 s on 32 vCPUs (AMD EPYC).", "convergence of saddles, with the descents to their ends, by B3LYP-D4 in C-PCM water, in PySCF, 2 runs (28 atoms): 563 to 622 s each on 8 vCPUs (AMD EPYC).", "relaxation of the lowest candidates by B3LYP-D4 in C-PCM water, in PySCF, 6 runs (16 to 28 atoms): 153 to 607 s each on 8 vCPUs (AMD EPYC, Intel Xeon).", "search by a learned potential (OrbMol-v2) plus a model of solvation, 7 runs (12 to 28 atoms): 55 to 703 s each on 16 vCPUs (AMD EPYC, Intel Xeon).", "vibrations by B3LYP-D4 in C-PCM water, in PySCF, 4 runs (28 atoms): 568 to 875 s each on 32 vCPUs (AMD EPYC, Intel Xeon).", "def2-TZVPD single points in PySCF, in four functionals in SMD water, and in ωB97M-V also in C-PCM and a vacuum, 6 runs (28 atoms): 610 to 861 s each on 8 vCPUs (AMD EPYC, Intel Xeon).", "vibrations by B3LYP-D4 in C-PCM water, in PySCF, 2 runs (16 atoms): 199 to 243 s each on 16 vCPUs (AMD EPYC).", "def2-TZVPD single points in PySCF, in four functionals in SMD water, and in ωB97M-V also in C-PCM and a vacuum, 6 runs (3 to 16 atoms): 18 to 351 s each on 4 vCPUs (AMD EPYC).", "relaxation of the lowest candidates by B3LYP-D4 in C-PCM water, in PySCF, 4 runs (3 to 12 atoms): 17 to 145 s each on 4 vCPUs (AMD EPYC).", "vibrations by B3LYP-D4 in C-PCM water, in PySCF, 4 runs (3 to 12 atoms): 7 to 235 s each on 4 vCPUs (AMD EPYC, Intel Xeon).", "search by a learned potential (OrbMol-v2) plus a model of solvation, 3 runs (3 to 10 atoms): 10 to 229 s each on 4 vCPUs (AMD EPYC)."]}